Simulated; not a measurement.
{"formula": "C12H14N2O3S", "space_group": "P-1", "property": "refractive index and optical absorption", "method": {"name": "r²SCAN+rVV10 by independent particles, moved to HSE06's gap, without excitons, local fields, phonons or spin–orbit coupling", "program": "dft", "known_error": "In our tests on three crystals of molecules or rare-gas atoms the refractive index was 6 to 9% too high, partly because their relaxed cells are denser than the measured ones."}, "notes": ["Local fields, which are strong in a molecule or a molecular ion, would lower the index most along its bonds, and can halve the birefringence, though they hardly changed a carbonate's.", "The onsets rest on HSE06's gap, which is too narrow in such crystals, and leave out excitons, which lower a real edge and so take back much of that error, or reverse it. In our two tests, that gap lay 0.3 and 0.4 eV above the measured edge of absorption.", "Coordinates of k are in the reciprocal axes of the conventional cell.", "The remaining notes are on the crystal's structure and ground state.", "In a crystal of molecules, the gap in r²SCAN+rVV10 was typically 35 to 45% narrower than by G₀W₀ in our tests."], "structure": {"cell": {"a": 8.128, "b": 8.399, "c": 8.774, "alpha": 81.65, "beta": 84.99, "gamma": 81.73}, "sites": [["C", "2i", 0.0142, 0.1886, 0.0675], ["C", "2i", 0.0373, 0.7954, 0.448], ["C", "2i", 0.1379, 0.2927, 0.1024], ["C", "2i", 0.1885, 0.8527, 0.4892], ["C", "2i", 0.2074, 0.6959, 0.4187], ["C", "2i", 0.2429, 0.4643, 0.6529], ["C", "2i", 0.2581, 0.5324, 0.4998], ["C", "2i", 0.2733, 0.6899, 0.257], ["C", "2i", 0.3098, 0.3024, 0.6922], ["C", "2i", 0.3404, 0.4394, 0.3891], ["C", "2i", 0.3882, 0.2106, 0.5799], ["C", "2i", 0.405, 0.2778, 0.4253], ["H", "2i", 0.0221, 0.1443, 0.6545], ["H", "2i", 0.0111, 0.0801, 0.1521], ["H", "2i", 0.0441, 0.2615, 0.4627], ["H", "2i", 0.0404, 0.1523, 0.9525], ["H", "2i", 0.1082, 0.3322, 0.2158], ["H", "2i", 0.1416, 0.4004, 0.0166], ["H", "2i", 0.1843, 0.5357, 0.7412], ["H", "2i", 0.2159, 0.8387, 0.6095], ["H", "2i", 0.2341, 0.9543, 0.4153], ["H", "2i", 0.2616, 0.2221, 0.1019], ["H", "2i", 0.3021, 0.2461, 0.8112], ["H", "2i", 0.4101, 0.5008, 0.1494], ["H", "2i", 0.4374, 0.0849, 0.6148], ["H", "2i", 0.4677, 0.2087, 0.3369], ["O", "2i", 0.1507, 0.7148, 0.9264], ["O", "2i", 0.2999, 0.9541, 0.8853], ["O", "2i", 0.4438, 0.6762, 0.9483], ["N", "2i", 0.2564, 0.8179, 0.1507], ["N", "2i", 0.3454, 0.5371, 0.2456], ["S", "2i", 0.3015, 0.7961, 0.9732]], "relaxed_in": "r²SCAN+rVV10", "starting_structure": "a measured one from the Crystallography Open Database"}, "values": {"refractive_index_at_long_wavelengths": 1.73, "electronic_permittivity": 3.01, "refractive_index_at_589_nm": 1.77, "refractive_index_at_589_nm_by_polarisation": {"at 23° from a": 1.57, "at 38° from c": 1.81, "at 43° from b": 1.93}, "birefringence_at_long_wavelengths": 0.309, "birefringence_at_589_nm": 0.359, "abbe_number": 24, "onset_of_direct_absorption_at_1_per_μm_eV": 4.2, "onset_above_band_gap_eV": 0.0, "onset_of_direct_absorption_at_10_per_μm_eV": 4.45, "direct_absorption_at_589_nm_per_μm": 0, "efficiency_of_an_ideal_solar_cell_0.5_μm_thick_by_direct_absorption_percent": 0.0}, "ground_state": {"method": "r²SCAN+rVV10", "program": "dft", "energy_above_hull_meV_per_atom": 225, "magnetic_order": "none"}, "notes_on_the_results": {"notes": ["Every transition is moved up by 0.77 eV, which makes the least direct gap 4.20 eV, as in HSE06. That is also its band gap.", "The transition across r²SCAN+rVV10's least direct gap, at a point near k = (0.2, −0.38, 0.15), is weak: its Kane energy 2|p|²/m is 0.47 eV, as a mean over polarisations. The first transition at that point whose mean Kane energy is 1 eV or more lies 0.61 eV higher.", "Some polarisation reaches 1 per μm at 4.20 eV, and at 5.01 eV all of them do, a spread of 0.80 eV. The first polarisation lies at 20° from c and the last at 29° from a, 86° apart.", "Up to 11 eV, the mean ε₂, smoothed by 0.1 eV, has peaks of 3.3 at 4.9 eV, 2.8 at 5.9 eV, 1.4 at 6.9 eV and 1.1 at 7.5 eV.", "The remaining notes are on the crystal's structure and ground state.", "Its volume ends 7% smaller than in the measured structure from which it began. The calculation leaves out thermal and zero-point expansion."]}, "run_times": {"this_property": ["HSE06 single point with band energies (64 atoms, 12 k-points, bands at 9 k-points): 66 s on 16 vCPUs (Intel Xeon).", "r²SCAN+rVV10 single point with independent-particle optics (64 atoms, 36 k-points, 243 bands, k·p interpolation between the k-points): 86 s on 16 vCPUs (Intel Xeon).", "r²SCAN+rVV10 single point with independent-particle optics (64 atoms, 36 k-points, 1 k-point for the optics, 88 empty bands): 41 s on 16 vCPUs (Intel Xeon).", "Together these used 51 vCPU-minutes."]}}